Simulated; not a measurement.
{"formula": "Pd8Pt3Au", "space_group": "P-1", "property": "relaxed structure and formation energy", "method": {"name": "r²SCAN", "program": "dft", "known_error": "On alloys and other crystals with few anions or none in our tests, it missed measured formation enthalpies by 0.05 eV per atom and volumes by 1.5% on average. Its competing phases and elements may have used any of our builds. Put on one zero, their energies agreed within 0.13 meV per atom in nine of ten, but about one magnetic run in fifty ended in another state."}, "notes": ["A learned potential took the relaxation's first steps, and DFT finished it. No distortion of lower symmetry was looked for, except any that an order of spins or orbitals brings, so the crystal may be unstable against one.", "The values with spin–orbit coupling rest on a further run, with no atom moved and the spins started along c. All the others leave it out.", "The hull is built from a list of measured and predicted phases of these elements, in the same method. Most of those were relaxed by a learned potential and then loosely by DFT, which in a few left the potential's cell as it was.", "In our tests the cohesive energies of 22 transition metals missed by 0.4 eV per atom on average, and a compound carries its elements' errors in proportion.", "The states at the Fermi level are averaged over about 0.1 eV.", "A label such as Pd1 counts that element's sites, in the structure's order.", "The formation energy is relative to fcc Pd (ferromagnetic in r²SCAN, unlike the real metal; the moments lower that metal by about 10 meV per Pd atom), fcc Pt and fcc Au.", "Our list of phases has no other structure of this formula, so none was compared.", "The magnetic orders were compared without spin–orbit coupling, which is strong on Pt, and can change which is lowest."], "caution": "Some of these results are doubtful; see the notes after them.", "structure": {"cell": {"a": 4.817, "b": 6.212, "c": 6.819, "alpha": 68.77, "beta": 89.89, "gamma": 75.09}, "sites": [["Pd", "2i", 0.0822, 0.2465, 0.584], ["Pd", "2i", 0.165, 0.5021, 0.1654], ["Pd", "2i", 0.3319, 0.004, 0.3335], ["Pd", "2i", 0.4167, 0.2493, 0.9183], ["Pt", "1a", 0, 0, 0], ["Pt", "2i", 0.2473, 0.7526, 0.7538], ["Au", "1h", 0.5, 0.5, 0.5]], "relaxed_in": "r²SCAN", "before_relaxation": {"source": "a calculated one from the Alexandria database", "space_group": "P-1", "cell": {"a": 4.856, "b": 6.275, "c": 6.886, "alpha": 68.48, "beta": 89.76, "gamma": 75.03}, "sites": [["Pd", "2i", 0.0823, 0.2469, 0.5836], ["Pd", "2i", 0.1667, 0.5016, 0.1654], ["Pd", "2i", 0.3323, 0.0033, 0.3339], ["Pd", "2i", 0.4148, 0.2492, 0.9182], ["Pt", "1a", 0, 0, 0], ["Pt", "2i", 0.2459, 0.7533, 0.7542], ["Au", "1h", 0.5, 0.5, 0.5]]}}, "values": {"formation_energy_eV_per_atom": -0.026, "energy_above_hull_meV_per_atom": 17, "cohesive_energy_eV_per_atom": 4.47, "band_gap_eV": 0.0, "states_at_fermi_level_per_eV_per_atom": 1.3, "unenhanced_sommerfeld_coefficient_mJ_per_K2_per_mol_of_atoms": 3.07, "density_g_per_cm3": 14.84, "volume_Å3_per_atom": 15.24, "magnetic_order": "ferromagnetic", "kind_of_order_is_decided_in_this_method": true, "net_moment_μB_per_formula_unit": 4.36, "formation_energy_with_spin_orbit_eV_per_atom": -0.034, "band_gap_with_spin_orbit_eV": 0.0, "states_at_fermi_level_with_spin_orbit_per_eV_per_atom": 1.56, "dimensions_of_bonding": 3, "is_polar": false, "nearest_neighbours_Å": {"Pt–Pt": 2.74, "Pd–Pd": 2.75, "Pd–Au": 2.78}, "neighbours": {"Pd1": "7 Pd at 2.75 to 2.82 Å, 3 Pt (1 at 2.75, 1 at 2.78 and 1 at 2.80 Å) and 2 Au at 2.78 and 2.80 Å [cuboctahedron]", "Pd2, Pd3 and Pd4": "4 Pt at 2.76 to 2.81 Å, 7 Pd at 2.75 to 2.80 Å and 1 Au at 2.79 to 2.81 Å [cuboctahedron]", "Pt1": "2 Pt at 2.74 Å and 10 Pd (2 at 2.77, 6 at 2.78 and 2 at 2.79 Å) [cuboctahedron]", "Pt2": "1 Pt at 2.74 Å, 10 Pd at 2.75 to 2.81 Å and 1 Au at 2.81 Å [cuboctahedron]", "Au": "10 Pd at 2.78 to 2.81 Å and 2 Pt at 2.81 Å [cuboctahedron]"}, "lowest_mixture_of_other_formulas": [{"formula": "Pd3Pt", "space_group": "Cmmm", "share_of_atoms": 0.5, "formation_energy_eV_per_atom": -0.026, "structure_is_by_analogy": true}, {"formula": "Pd5Pt3", "space_group": "R-3m", "share_of_atoms": 0.333, "formation_energy_eV_per_atom": -0.035, "structure_is_from": "Alexandria"}, {"formula": "PdAu", "space_group": "I4_1/amd", "share_of_atoms": 0.167, "formation_energy_eV_per_atom": -0.111, "structure_is_from": "our own calculations"}], "energy_above_that_mixture_meV_per_atom": 17}, "notes_on_the_results": {"notes": ["DFT often gives a metal weak moments that the real one lacks, so this one's may not be real.", "Spin–orbit coupling's change in the states at the Fermi level is so large that it may come from a sharp peak in the density of states, and is then unreliable.", "Spin–orbit coupling takes its largest spin moment from 0.49 to 0.27 μB."]}, "run_times": {"relaxation_and_ground_state": ["The learned potential PET-MAD, first guess at the structure, which DFT may not use (12 atoms): 10 s on 4 vCPUs (AMD EPYC).", "r²SCAN single point (12 atoms, 48 k-points, spin-polarised): 23 s on 4 vCPUs (Intel Xeon).", "r²SCAN single point, 15 runs (12 atoms): from 20 s (240 k-points, spin-polarised, light settings) to 78 s (560 k-points, spin-polarised) on 16 vCPUs (Intel Xeon), summing to 9.9 min.", "r²SCAN relaxation, 3 runs (12 atoms): from 29 s (240 k-points, 5 steps) to 42 s (560 k-points, 4 steps) on 16 vCPUs, summing to 1.8 min.", "r²SCAN single point with band energies, 2 runs (12 atoms, 560 k-points, bands at 297 k-points, spin-polarised): 2.2 to 2.3 min each on 16 vCPUs (Intel Xeon).", "r²SCAN single point with density of states (12 atoms, 120 k-points, 960-point k-mesh for the density of states, spin-polarised): 28 s on 16 vCPUs (Intel Xeon).", "r²SCAN+SOC single point with density of states (12 atoms, 120 k-points, 960-point k-mesh for the density of states): 4.7 min on 16 vCPUs (Intel Xeon).", "Together these used 5.7 vCPU-hours."]}}